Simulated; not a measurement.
{"formula": "YTa2N4", "space_group": "Cmcm", "property": "surface energy and work function", "of": {"face": "(0 0 1)", "terminations": ["N, with Ta at 0.45 Å beneath it as cut", "YN, with N at 1.43 Å beneath it as cut"]}, "method": {"name": "r²SCAN on a slab", "program": "dft", "known_error": "In our r²SCAN tests, work functions were 0.2 eV too low on average and up to 0.7 (37 faces of 16 crystals), and five elements' mean surface energies within 21% of measurement; compounds' are untested."}, "notes": ["The surface stress is rough: in our test on one face of a metal, it went from 0.8 to 1.9 N/m with the mesh and the thickness.", "The cut breaks 19.0 Y–N (2.41 to 2.84 Å), 6.3 Ta–N (2.02 Å) and 6.3 Y–Ta (3.20 Å) bonds per nm², for the two new faces together.", "The slab's two sides differ, so its energy and stress are their means, and any pair of numbers is in the order of the terminations.", "The slab is bare and stoichiometric. A learned potential (PET-OMat) chose its cut and starting positions, from which r²SCAN relaxed it, with its middle held. A reconstruction may have been missed, and no other thickness was tried.", "The values leave out spin–orbit coupling."], "values": {"mean_surface_energy_J_per_m2": 1.87, "work_function_eV": [3.75, 1.7], "mean_tensile_surface_stress_averaged_over_directions_N_per_m": -2.1, "outer_atoms_move_out_from_slab_middle_A": [{"N": -0.08}, {"Y": -0.25, "N": -0.06}]}, "structure": {"cell": {"a": 3.115, "b": 10.164, "c": 10.323}, "sites": [["Y", "4c", 0, 0.1166, 0.25], ["Ta", "8f", 0, 0.3711, 0.068], ["N", "4a", 0, 0, 0], ["N", "4c", 0, 0.4437, 0.25], ["N", "8f", 0, 0.2681, 0.6119]], "relaxed_in": "r²SCAN", "starting_structure": "a calculated one from the Open Quantum Materials Database", "slab": {"atoms": 28, "thickness_A": 20.6, "surface_cell": {"a": 3.12, "b": 5.32, "gamma": 73.0}}}, "ground_state": {"method": "r²SCAN", "program": "dft", "energy_above_hull_meV_per_atom": 0, "magnetic_order": "none"}, "run_times": {"this_property": ["The learned potential PET-OMat, first guess at the structure, which DFT may not use (14 atoms): 8 s on 4 vCPUs (AMD EPYC).", "The learned potential PET-OMat, screening and relaxations of candidate slabs, 3 runs (at most 112 atoms): from 55 s (1 face) to 6.8 min (13 faces) on 16 vCPUs (AMD EPYC), summing to 9.2 min.", "r²SCAN relaxation in a fixed cell (70 atoms, 24 k-points, cell with vacuum, 7 steps): 5 s on one H100 GPU.", "r²SCAN single point (70 atoms, 48 k-points, cell with vacuum): 77 s on 16 vCPUs (AMD EPYC).", "r²SCAN single point, 2 runs (14 atoms): 53 s (1,386 k-points) and 80 s (1,392 k-points) on 4 vCPUs (Intel Xeon 6975P-C).", "r²SCAN relaxation in a fixed cell, 2 runs (cell with vacuum): 60 s (28 atoms, 84 k-points, 6 steps) and 88 s (98 atoms, 16 k-points, 9 steps) on 16 vCPUs (AMD EPYC).", "r²SCAN single point, 3 runs: from 60 s (14 atoms, 1,512 k-points) to 93 s (28 atoms, 198 k-points, cell with vacuum) on 16 vCPUs (AMD EPYC), summing to 3.8 min.", "Together these used 4.6 vCPU-hours and 5 s of an H100.", "These runs were for 3 cuts of its faces together."]}}